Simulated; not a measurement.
{"formula": "BaCr(BO3)2", "space_group": "P-1", "property": "band gap", "method": {"name": "HSE06, without phonons or spin–orbit coupling", "program": "dft", "known_error": "In our tests on 44 magnetic insulators of 3d metals, HSE06 missed the measured gap, mostly an edge of absorption, by 0.7 eV on average, and was usually too wide."}, "notes": ["The least direct gap is taken within one spin.", "HSE06 can hold up moments and open a false gap in a compound that is really a metal, as many with one d electron or a mixed valence are.", "Coordinates of k are in the reciprocal axes of the conventional cell.", "The remaining notes are on the crystal's structure and ground state.", "r²SCAN+U can choose the wrong magnetic order, or give one to a crystal that really has none.", "With a U, an order of the d orbitals can distort a crystal far more than it really does."], "caution": "The crystal's structure or ground state is in some doubt; see the notes after the results.", "structure": {"cell": {"a": 4.914, "b": 4.944, "c": 6.217, "alpha": 66.61, "beta": 89.29, "gamma": 60.91}, "sites": [["Ba", "1a", 0, 0, 0], ["Cr", "1f", 0.5, 0, 0.5], ["B", "2i", 0.2275, 0.5378, 0.6877], ["O", "2i", 0.0808, 0.3683, 0.2993], ["O", "2i", 0.3347, 0.7461, 0.6969], ["O", "2i", 0.4476, 0.2169, 0.7109]], "relaxed_in": "r²SCAN+U (U = 1 eV on Cr)", "starting_structure": "a calculated one from the Alexandria database"}, "values": {"band_gap_eV": 1.77, "gap_type": "indirect", "valence_top_at": "zone-boundary point k = (0, 0, 0.5)", "conduction_bottom_at": "Γ", "least_direct_gap_eV": 1.9, "least_direct_gap_at": "zone-boundary point k = (0, 0, 0.5)", "sizes_of_the_largest_moments_within_atomic_spheres_μB": {"Cr": 1.72}}, "ground_state": {"method": "r²SCAN+U", "program": "dft", "energy_above_hull_meV_per_atom": 86, "band_gap_eV": 0.14, "magnetic_order": "ferromagnetic", "kind_of_order_is_decided_in_this_method": false}, "notes_on_the_results": {"notes": ["Both edges belong to the majority spin.", "The remaining notes are on the crystal's structure and ground state.", "The crystal's relaxation began in space group R-3 with 10 atoms in the primitive cell, and didn't keep that symmetry.", "The magnetic order is undecided, since the lowest states are too close to rank with confidence.", "The gap depends on the order: in r²SCAN+U and on the same k-points, another state, with opposed spins and no net moment, has a gap that is 0.11 eV wider."]}, "run_times": {"this_property": ["HSE06 single point with band energies, 2 runs (10 atoms, 80 k-points, bands at 7 k-points, spin-polarised): 32 to 37 s each on 16 vCPUs (AMD EPYC)."]}}